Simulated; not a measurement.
{"formula": "Sr2Rh5Zn12", "space_group": "R-3m", "property": "orbital make-up of the electronic states", "method": {"name": "r²SCAN, with Löwdin's projections of the states", "program": "our DFT code", "known_error": "In our tests on 61 crystals, our DFT code and VASP agreed within 0.05 eV on a centre and 1 point on a share nine times in ten, but another choice of orbitals often changes a share by 10 to 60% of itself, and typically moves a centre by 0.1 eV, or by 0.3 for an early metal's d and 0.7 for a metal's p."}, "notes": ["Our DFT code projects the states on free atoms' orbitals, made orthogonal by Löwdin's method, and our own script averages over energy, so counts and shares are approximate.", "A shell's centre is the mean energy of the middle 80% of its filled states, over all its element's atoms, and its marks are the means around their 10% and 90% points. Its count includes its share of the bonds, so a formally empty shell has one too.", "In our tests against measurement (in arXiv:1505.05245 and arXiv:2007.11150), r²SCAN put the d states of Zn and Cd 1.6 to 3.2 eV too high.", "Energies are from the Fermi level, and states are counted down to −12 eV, or −17 for Zn 3d. A shell may have gaps between its marks, so its centre is a mean and needn't be a level. Weight in a distant band can pull a mark far out, and the centre too.", "Densities of states are of both spins, and are converged to about 5%, except beside narrow peaks and in dips. Those at the Fermi level are averaged over about 0.1 eV, so beside a steep edge they take in its tail.", "The empty d shell of Sr is projected on for the shares, and not for the counts.", "The d shell of Sr is wide enough to take in part of the neighbours' states, so its weight at the Fermi level can be too high."], "caution": "Some of these results are doubtful; see the notes after them.", "values": {"filled_shells": {"Rh 4d": {"electrons_per_atom": 8.7, "centre_eV": -2.46, "lower_mark_eV": -4.7, "upper_mark_eV": -0.6}, "Zn 3d": {"electrons_per_atom": 10.0, "centre_eV": -7.46, "lower_mark_eV": -8.0, "upper_mark_eV": -7.0}}, "states_at_the_fermi_level_per_eV_per_atom": 0.67, "mean_states_per_eV_per_atom_in_ranges_from_the_fermi_level": {"−1.5 to 0 eV": 0.58, "−0.3 to 0 eV": 0.67, "0 to 0.3 eV": 0.5, "0 to 1.5 eV": 0.42}, "shares_at_the_fermi_level_percent": {"Rh 4d": 44, "Sr 4d": 15, "Zn 3d": 1, "the rest": 40}, "states_at_the_fermi_level_per_eV_per_atom_of_its_element": {"Sr 4d": 0.96, "Rh 4d": 1.11, "Zn 3d": 0.015}}, "structure": {"cell": {"a": 9.106, "c": 13.115}, "sites": [["Sr", "6c", 0, 0, 0.3378], ["Rh", "6c", 0, 0, 0.0965], ["Rh", "9d", 0.5, 0, 0.5], ["Zn", "18f", 0.2808, 0, 0], ["Zn", "18h", 0.1576, 0.8424, 0.1806]], "relaxed_in": "r²SCAN", "starting_structure": "a calculated one from the Alexandria database"}, "ground_state": {"method": "r²SCAN", "program": "our DFT code", "energy_above_hull_meV_per_atom": 66, "magnetic_order": "none"}, "notes_on_the_results": {"notes": ["Within 1.5 eV of the Fermi level the density of states, per eV and atom and averaged over about 0.1 eV, is highest (0.88) at −0.35 eV. It stays above half of that from −0.78 to +0.18 eV. Within 1.5 eV of the Fermi level it is lowest (0.32) at +1.30 eV.", "The rest of the states lies in shells that aren't named, such as most elements' outer s, or in no orbital, as between the atoms. At the Fermi level it is so large that the named shells are a poor description. Most metals' empty p shells aren't projected on, so their neighbours' counts and shares take in part of that weight."]}, "run_times": {"this_property": ["Our DFT code, r²SCAN single point with density of states, 2 runs (19 atoms, 6×6×6 k-mesh, 10×10×10 k-mesh for the density of states): 56 to 76 s each on 16 vCPUs (Intel Xeon).", "Of these, the runs added for the analysis of the shells (methods run: r²SCAN) used 15 vCPU-minutes.", "Of these, the runs added for the analysis of the Fermi level (methods run: r²SCAN) used 20 vCPU-minutes.", "A calculation may also rest on runs that weren't added for it."]}}